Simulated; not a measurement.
{"formula": "La5BiSe4", "space_group": "Immm", "property": "relaxed structure and formation energy", "method": {"name": "r²SCAN+rVV10", "program": "dft"}, "notes": ["A learned potential took the relaxation's first steps, and DFT finished it. No distortion of lower symmetry was looked for, except any that an order of spins or orbitals brings, so the crystal may be unstable against one.", "The values with spin–orbit coupling rest on a further run, with no atom moved. All the others leave it out.", "The hull is built from a list of measured and predicted phases of these elements, in the same method. Most of those were relaxed by a learned potential and then loosely by DFT, which in a few left the potential's cell as it was.", "Without spin–orbit coupling, which lowers free atoms of Tl, Pb, Bi and Po, the cohesive energy is too high.", "The states at the Fermi level are averaged over about 0.1 eV.", "A label such as La1 counts that element's sites, in the structure's order.", "The formation energy is relative to double hcp La, rhombohedral Bi and trigonal Se.", "Our list of phases has no other structure of this formula, so none was compared."], "values": {"formation_energy_eV_per_atom": -2.052, "energy_above_hull_meV_per_atom": 28, "cohesive_energy_eV_per_atom": 5.5, "band_gap_eV": 0.0, "states_at_fermi_level_per_eV_per_atom": 0.56, "unenhanced_sommerfeld_coefficient_mJ_per_K2_per_mol_of_atoms": 1.33, "density_g_per_cm3": 6.8, "volume_Å3_per_atom": 29.76, "magnetic_order": "none", "formation_energy_with_spin_orbit_eV_per_atom": -2.05, "band_gap_with_spin_orbit_eV": 0.0, "states_at_fermi_level_with_spin_orbit_per_eV_per_atom": 0.56, "dimensions_of_bonding": 3, "is_polar": false, "nearest_neighbours_Å": {"La–Se": 3.03, "La–Bi": 3.11}, "neighbours": {"La1": "4 Se at 3.10 Å and 2 Bi at 3.11 Å", "La2": "6 Se (2 at 3.04, 2 at 3.08 and 2 at 3.11 Å) [LaSe₆ octahedron]", "La3": "4 Se (2 at 3.03 and 2 at 3.11 Å) and 2 Bi at 3.22 Å [LaSe₄, with angles of 92, 93 and 174°]", "Bi": "6 La (2 at 3.11 and 4 at 3.22 Å) [octahedron, angles 86 to 94°]", "Se1": "6 La (2 at 3.08, 2 at 3.10 and 2 at 3.11 Å)", "Se2": "6 La (2 at 3.03, 2 at 3.04 and 2 at 3.11 Å)"}, "lowest_mixture_of_other_formulas": [{"formula": "LaSe", "space_group": "Fm-3m", "share_of_atoms": 0.8, "formation_energy_eV_per_atom": -2.274, "structure_is_from": "the Materials Project"}, {"formula": "LaBi", "space_group": "Fm-3m", "share_of_atoms": 0.2, "formation_energy_eV_per_atom": -1.305, "structure_is_from": "the Materials Project"}], "energy_above_that_mixture_meV_per_atom": 28}, "structure": {"cell": {"a": 4.38, "b": 6.214, "c": 21.866}, "sites": [["La", "2a", 0, 0, 0], ["La", "4i", 0, 0, 0.1996], ["La", "4i", 0, 0, 0.3918], ["Bi", "2d", 0.5, 0, 0.5], ["Se", "4j", 0.5, 0, 0.1005], ["Se", "4j", 0.5, 0, 0.2962]], "relaxed_in": "r²SCAN+rVV10", "before_relaxation": {"source": "a calculated one from the Alexandria database", "space_group": "Immm", "cell": {"a": 4.391, "b": 6.236, "c": 21.982}, "sites": [["La", "2a", 0, 0, 0], ["La", "4i", 0, 0, 0.1992], ["La", "4i", 0, 0, 0.3917], ["Bi", "2d", 0.5, 0, 0.5], ["Se", "4j", 0.5, 0, 0.1006], ["Se", "4j", 0.5, 0, 0.2961]]}}, "notes_on_the_results": {"notes": ["Through its 4 Se, La1 shares edges with 4 La, and corners with 12 La (La–Se–La 92 to 180°). Through its 6 Se, La2 shares edges with 12 La, and corners with 6 La (La–Se–La 177 to 180°). Through its 4 Se, La3 shares edges with 5 La, and corners with 10 La (La–Se–La 92 to 180°). That count leaves out Bi.", "The relaxed crystal is itself among the listed phases, one from Alexandria.", "No lower state came from starting with parallel or opposed spins. The first, coarse run had moments, which died in the relaxation."], "on_the_method": {"known_error": "On compounds with a large volume per atom in our tests, it missed measured formation enthalpies by 0.06 eV per atom and volumes by 1.7% on average. Its competing phases and elements may have used any of our builds. Put on one zero, their energies agreed within 0.13 meV per atom in nine of ten, but about one magnetic run in fifty ended in another state."}}, "run_times": {"relaxation_and_ground_state": ["The learned potential PET-MAD, first guess at the structure, which DFT may not use (10 atoms): 10 s on 4 vCPUs (AMD EPYC).", "r²SCAN+rVV10 single point (10 atoms, 36 k-points, spin-polarised): 18 s on 4 vCPUs (AMD EPYC).", "r²SCAN+rVV10 relaxation (10 atoms, 120 k-points, spin-polarised, 4 steps): 22 s on 16 vCPUs (AMD EPYC).", "r²SCAN+rVV10 relaxation, 2 runs (10 atoms, 4 steps): 12 s (336 k-points) and 19 s (120 k-points, spin-polarised) on 16 vCPUs (AMD EPYC).", "r²SCAN+rVV10 single point, 9 runs: from 9 s to 21 s (both of those: 10 atoms, 120 k-points, spin-polarised, light settings) on 16 vCPUs (AMD EPYC), summing to 2.1 min.", "r²SCAN+rVV10 single point (10 atoms, 120 k-points, light settings): 14 s on 4 vCPUs (AMD EPYC).", "r²SCAN+rVV10 single point with band energies (10 atoms, 200 k-points, bands at 156 k-points): 15 s on 16 vCPUs (AMD EPYC).", "r²SCAN+rVV10 single point with density of states (10 atoms, 64 k-points, 512-point k-mesh for the density of states): 13 s on 16 vCPUs (AMD EPYC).", "r²SCAN+rVV10+SOC single point with density of states (10 atoms, 64 k-points, 512-point k-mesh for the density of states): 39 s on 16 vCPUs (AMD EPYC).", "Together these used 68 vCPU-minutes."]}}